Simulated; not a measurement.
{"material": "amorphous SiO₂/largely crystalline HfO₂ with an oxide layer of 75% Pr and 25% Zr", "family": "dipole layers between amorphous silica and largely crystalline hafnia", "design": {"dopant": "Zr", "codopant": "Pr", "share": 75}, "added_cations_1e14_per_cm2": {"Pr": 5.44, "Zr": 1.81}, "method": "Learned potentials made this structure. NEP89 quenched the two films, and PET-MAD relaxed them, and then, with every mass set to 25 u, melted the middle of the stack at 5000 K, held it at 3200 K for 4.5 ps, cooled it to 1400 K in 9 ps and then to 100 K, and relaxed it. r²SCAN in our DFT code at 500 eV (PAW, Γ point, dipole correction) then relaxed it for up to 12 steps, towards 0.12 eV/Å. Atoms tagged 0 stayed where the potentials put them, and those tagged 2 moved as one body. The undoped stacks' and crystalline oxides' values were calculated beforehand in our DFT code, with the same PAW files. A threshold shift is the vacuum step of a blank, which is the same stack with a layer of HfO₂, less this stack's. The learned potential is poor for open 4f shells, so it melted La in place of Pr, and only the DFT relaxation tells the two apart. There Pr is trivalent, with its 4f electrons held in the core, so their levels are left out of the gap.", "check_against_measurements": "This method missed its check: for six elements, differences between mean shifts were 0.32 V off, where 0.25 was allowed and predicting no change gives 0.44. That supports a large change's direction, and not its size. The other quantities are unchecked. No measured shift was compared for Pr. No measured shift was compared for Zr.", "limits": "There is no silicon channel, gate metal or fixed charge, and the layer was put at the interface by hand. The potentials have no explicit long-range electrostatics. PET-MAD's energies favour large dipoles more than r²SCAN's do, so it probably exaggerates differences between layers. The slab's free faces can set its gap. The melt's height is fixed by an assumed volume for each oxide, which the added thickness mostly repeats.", "note": "This is one small glass. Its step scatters from glass to glass by 0.6 to 1.2 V, depending on the layer, so only the mean of many is a prediction. A state's shares are as our DFT code divides it among the atoms, and another division would give other shares.", "caution": "Some of these results are doubtful; see the notes after them.", "zero_of_the_shifts": "The blank only adds HfO₂ to HfO₂, which should shift nothing, yet its vacuum step lies 0.26 ± 0.05 V from that of the stack with no layer, for an unknown cause. So the zero of these shifts is unsure by about that much, and those from the blank were mostly more negative than the measured ones.", "threshold_shift_of_all_cells_V": {"mean": -0.411, "standard_error": 0.062, "cells": 128, "mean_from_the_stack_with_no_layer": -0.146}, "r2SCAN": {"vacuum_step_hafnia_less_silica_eV": -0.831, "slab_gap_eV": 3.538, "highest_filled_state_shares": {"O": 0.94, "Si": 0.0, "Hf": 0.05, "Zr": 0.01, "Pr": 0.01}, "lowest_empty_state_shares": {"O": 0.46, "Si": 0.0, "Hf": 0.52, "Zr": 0.0, "Pr": 0.01}, "threshold_shift_V": -0.446, "largest_force_left_eV_per_angstrom": 0.102, "dopants": {"Pr": {"effective_coordination_number": 5.38, "oxygen_bond_angstrom": 2.418, "share_of_its_oxygens_on_Si": 0.39, "share_of_its_oxygens_on_Hf": 0.61}, "Zr": {"effective_coordination_number": 5.0, "oxygen_bond_angstrom": 2.056, "share_of_its_oxygens_on_Si": 0.18, "share_of_its_oxygens_on_Hf": 0.82}}, "Si_O_Si_bridges": 44, "oxygens_on_one_Si": 8, "O_O_bonds": 0}, "structure_from_the_learned_potentials": {"cell_angstrom": [10.5, 10.5, 29.0], "elements": "O O O O O O Si O Si Si Si O O O O O Si Si Si O O O O O O Si Si Si O O O Si O O O O Si O O O O Si O O O O Si Si O O Si Si O O Si O O O O O Si Si Si Si O O O Si O O O Si O O Hf O O Hf Hf Hf O O O Hf O O O O Hf O O O Hf O O Hf O O O O Hf O Hf O O Hf O O O O O O Hf Hf Hf O Hf Hf O O O Hf Hf O Hf O O O Hf O Hf O O O O O O O O Hf Hf O O Hf O Zr O Pr O Pr O O O O O Pr O O Pr Pr Pr Zr O O O", "tags": "010001100100101110101101100111011110100001101111011100001100000110101010222211121121122122122121222111221222211122111111122211121211212121222211111111111111111111111", "positions_angstrom": [[2.609, 7.785, 8.084], [7.775, 7.108, 9.559], [5.663, 5.964, 8.301], [4.306, 8.141, 6.136], [8.296, 1.01, 5.973], [0.367, 7.921, 12.818], [9.265, 10.329, 12.021], [8.242, 5.737, 7.296], [5.286, 4.387, 8.235], [9.5, 4.272, 11.597], [10.488, 8.053, 6.25], [6.395, 3.799, 7.226], [4.371, 9.909, 12.362], [2.153, 3.563, 5.516], [5.07, 3.622, 9.66], [1.336, 9.732, 9.206], [3.73, 3.563, 10.606], [8.825, 5.439, 5.81], [1.27, 8.146, 8.91], [3.838, 4.085, 7.573], [5.416, 0.715, 10.346], [4.133, 4.787, 11.64], [0.274, 1.742, 5.806], [9.818, 2.716, 16.738], [6.193, 7.99, 13.451], [6.728, 1.001, 6.303], [0.624, 3.317, 6.05], [5.104, 8.385, 12.371], [8.466, 8.83, 11.641], [9.933, 0.249, 10.629], [6.477, 1.127, 7.931], [6.001, 0.051, 9.015], [10.28, 3.468, 12.74], [7.343, 9.734, 9.433], [1.971, 3.313, 15.997], [6.797, 8.0, 7.32], [0.91, 3.399, 9.207], [1.538, 8.068, 5.732], [9.853, 0.628, 8.001], [2.889, 5.972, 6.061], [6.051, 10.086, 5.879], [3.317, 5.823, 12.643], [1.148, 1.812, 9.395], [4.785, 4.361, 5.156], [5.72, 1.512, 12.995], [2.342, 3.928, 9.862], [4.764, 0.901, 11.796], [0.293, 0.459, 9.299], [9.567, 6.902, 5.512], [10.16, 3.938, 10.1], [0.627, 6.786, 11.743], [7.407, 8.453, 10.408], [9.976, 4.324, 5.48], [4.895, 9.647, 8.201], [7.15, 6.618, 8.114], [6.222, 2.207, 5.319], [3.657, 5.202, 14.073], [1.045, 7.309, 10.263], [7.487, 4.775, 5.047], [0.604, 3.731, 7.605], [3.409, 4.463, 6.039], [5.507, 8.925, 6.882], [6.265, 3.812, 5.605], [7.233, 1.108, 13.637], [5.882, 8.251, 10.938], [0.049, 7.833, 7.902], [8.032, 0.874, 12.244], [2.859, 7.511, 6.501], [7.885, 4.212, 11.791], [9.984, 9.557, 5.901], [4.549, 4.562, 16.633], [9.77, 0.587, 6.394], [8.775, 3.575, 21.939], [1.782, 8.826, 21.946], [7.025, 10.24, 22.424], [3.525, 1.18, 23.953], [10.262, 7.34, 19.284], [3.601, 8.376, 17.741], [1.652, 1.041, 19.783], [5.277, 2.327, 23.527], [9.544, 8.264, 15.451], [6.792, 7.946, 16.393], [3.53, 8.871, 23.904], [0.052, 7.291, 17.031], [1.68, 8.427, 16.922], [1.778, 6.104, 22.136], [7.028, 6.431, 23.948], [9.624, 5.503, 17.512], [7.026, 4.99, 22.423], [1.777, 3.576, 21.942], [8.65, 3.627, 18.976], [5.28, 3.573, 21.94], [3.526, 10.239, 22.427], [7.558, 2.47, 14.454], [8.776, 8.824, 21.942], [8.567, 5.698, 19.255], [0.028, 6.431, 23.95], [5.275, 0.853, 22.138], [7.027, 1.181, 23.949], [3.904, 7.103, 16.164], [0.233, 3.675, 18.299], [7.577, 0.03, 20.188], [8.776, 2.328, 23.524], [3.528, 3.622, 23.898], [1.578, 0.348, 18.001], [1.779, 7.575, 23.528], [1.777, 0.854, 22.138], [0.026, 1.182, 23.951], [3.529, 6.429, 23.949], [6.814, 5.308, 20.359], [3.823, 7.362, 12.437], [4.548, 2.106, 17.751], [0.027, 10.241, 22.427], [3.527, 4.99, 22.422], [9.093, 9.044, 19.712], [1.717, 5.494, 17.998], [5.375, 0.547, 18.793], [5.794, 6.171, 16.462], [9.287, 9.208, 17.764], [10.304, 2.09, 19.723], [2.703, 7.927, 19.457], [5.278, 7.576, 23.524], [1.777, 2.327, 23.526], [0.026, 8.872, 23.902], [5.696, 7.349, 20.099], [3.605, 0.535, 20.167], [6.979, 0.556, 17.385], [8.777, 0.851, 22.136], [1.722, 6.314, 19.84], [5.275, 8.825, 21.939], [2.76, 1.468, 16.92], [5.279, 9.027, 19.108], [5.278, 6.102, 22.134], [10.493, 4.989, 20.201], [7.024, 8.873, 23.899], [6.993, 5.148, 17.742], [7.027, 3.624, 23.9], [2.059, 2.756, 18.674], [0.024, 3.623, 23.897], [0.027, 4.991, 22.424], [8.778, 7.576, 23.527], [8.778, 6.103, 22.136], [0.113, 10.154, 20.378], [8.365, 2.076, 20.275], [4.066, 10.257, 17.19], [2.663, 5.243, 15.977], [1.026, 6.336, 15.461], [8.362, 7.241, 13.781], [1.783, 5.753, 12.214], [6.178, 4.1, 13.229], [4.944, 6.612, 18.468], [1.936, 0.723, 15.169], [3.729, 2.168, 11.509], [7.451, 10.327, 14.559], [7.608, 7.582, 19.62], [1.375, 9.033, 14.589], [6.91, 5.491, 14.814], [6.518, 2.274, 19.453], [4.855, 4.063, 19.05], [7.51, 2.984, 16.929], [0.256, 2.273, 14.585], [7.827, 9.538, 16.407], [10.21, 10.457, 13.316], [9.735, 5.925, 11.773], [3.39, 5.278, 20.372]]}, "structure_after_r2SCAN": {"cell_angstrom": [10.5, 10.5, 29.0], "elements": "O O O O O O Si O Si Si Si O O O O O Si Si Si O O O O O O Si Si Si O O O Si O O O O Si O O O O Si O O O O Si Si O O Si Si O O Si O O O O O Si Si Si Si O O O Si O O O Si O O Hf O O Hf Hf Hf O O O Hf O O O O Hf O O O Hf O O Hf O O O O Hf O Hf O O Hf O O O O O O Hf Hf Hf O Hf Hf O O O Hf Hf O Hf O O O Hf O Hf O O O O O O O O Hf Hf O O Hf O Zr O Pr O Pr O O O O O Pr O O Pr Pr Pr Zr O O O", "tags": "010001100100101110101101100111011110100001101111011100001100000110101010222211121121122122122121222111221222211122111111122211121211212121222211111111111111111111111", "positions_angstrom": [[2.609, 7.785, 8.084], [7.751, 7.123, 9.561], [5.663, 5.964, 8.301], [4.306, 8.141, 6.136], [8.296, 1.01, 5.973], [0.317, 8.059, 12.657], [9.15, 10.362, 11.984], [8.242, 5.737, 7.296], [5.286, 4.387, 8.235], [9.394, 4.36, 11.496], [10.488, 8.053, 6.25], [6.395, 3.799, 7.226], [4.294, 9.949, 12.292], [2.153, 3.563, 5.516], [5.048, 3.616, 9.649], [1.344, 9.756, 9.179], [3.664, 3.583, 10.537], [8.825, 5.439, 5.81], [1.273, 8.164, 8.901], [3.838, 4.085, 7.573], [5.379, 0.752, 10.302], [4.058, 4.811, 11.56], [0.274, 1.742, 5.806], [9.666, 2.824, 16.546], [6.056, 7.938, 13.343], [6.728, 1.001, 6.303], [0.624, 3.317, 6.05], [5.002, 8.413, 12.265], [8.348, 8.856, 11.655], [9.905, 0.159, 10.61], [6.477, 1.127, 7.931], [5.992, 0.058, 9.011], [10.151, 3.512, 12.606], [7.345, 9.758, 9.411], [1.806, 3.474, 15.785], [6.797, 8.0, 7.32], [0.846, 3.432, 9.208], [1.538, 8.068, 5.732], [9.853, 0.628, 8.001], [2.889, 5.972, 6.061], [6.051, 10.086, 5.879], [3.251, 5.883, 12.536], [1.055, 1.85, 9.469], [4.785, 4.361, 5.156], [5.607, 1.61, 12.884], [2.284, 3.976, 9.808], [4.661, 0.937, 11.717], [0.273, 0.46, 9.312], [9.567, 6.902, 5.512], [10.082, 4.049, 10.012], [0.574, 6.834, 11.697], [7.344, 8.475, 10.382], [9.976, 4.324, 5.48], [4.895, 9.647, 8.201], [7.15, 6.618, 8.114], [6.222, 2.207, 5.319], [3.669, 5.318, 13.964], [1.046, 7.286, 10.215], [7.487, 4.775, 5.047], [0.604, 3.731, 7.605], [3.409, 4.463, 6.039], [5.507, 8.925, 6.882], [6.265, 3.812, 5.605], [7.124, 1.18, 13.474], [5.794, 8.307, 10.834], [0.049, 7.833, 7.902], [7.927, 0.942, 12.082], [2.859, 7.511, 6.501], [7.779, 4.325, 11.617], [9.984, 9.557, 5.901], [4.364, 4.716, 16.482], [9.77, 0.587, 6.394], [8.612, 3.694, 21.686], [1.619, 8.945, 21.693], [6.863, 10.359, 22.171], [3.363, 1.299, 23.7], [10.129, 7.48, 19.075], [3.489, 8.516, 17.538], [1.505, 1.189, 19.541], [5.114, 2.446, 23.274], [9.417, 8.388, 15.269], [6.693, 8.017, 16.242], [3.368, 8.99, 23.651], [-0.076, 7.439, 16.863], [1.552, 8.568, 16.782], [1.616, 6.224, 21.883], [6.865, 6.55, 23.695], [9.468, 5.653, 17.272], [6.864, 5.109, 22.17], [1.615, 3.696, 21.689], [8.511, 3.766, 18.744], [5.117, 3.692, 21.687], [3.364, 10.358, 22.175], [7.477, 2.531, 14.292], [8.614, 8.943, 21.689], [8.393, 5.822, 19.004], [-0.134, 6.55, 23.698], [5.113, 0.972, 21.886], [6.865, 1.3, 23.696], [3.776, 7.274, 15.942], [0.092, 3.818, 18.071], [7.417, 0.153, 19.936], [8.613, 2.447, 23.271], [3.366, 3.741, 23.645], [1.464, 0.498, 17.763], [1.617, 7.694, 23.275], [1.615, 0.973, 21.885], [-0.136, 1.301, 23.698], [3.366, 6.548, 23.696], [6.647, 5.437, 20.118], [3.699, 7.42, 12.241], [4.471, 2.263, 17.487], [-0.136, 10.36, 22.174], [3.365, 5.109, 22.17], [8.937, 9.158, 19.48], [1.539, 5.65, 17.771], [5.253, 0.688, 18.557], [5.644, 6.28, 16.216], [9.166, 9.355, 17.548], [10.172, 2.244, 19.48], [2.642, 8.024, 19.277], [5.115, 7.696, 23.271], [1.615, 2.446, 23.273], [-0.136, 8.991, 23.649], [5.532, 7.481, 19.858], [3.465, 0.69, 19.907], [6.861, 0.694, 17.14], [8.614, 0.97, 21.883], [1.589, 6.446, 19.626], [5.113, 8.944, 21.687], [2.663, 1.629, 16.703], [5.165, 9.168, 18.876], [5.115, 6.221, 21.881], [10.349, 5.121, 19.96], [6.862, 8.992, 23.646], [6.812, 5.255, 17.53], [6.865, 3.743, 23.648], [1.936, 2.903, 18.441], [-0.138, 3.742, 23.645], [-0.136, 5.11, 22.171], [8.615, 7.696, 23.274], [8.615, 6.222, 21.884], [-0.062, 10.308, 20.13], [8.247, 2.2, 20.033], [3.95, 10.404, 16.991], [2.514, 5.392, 15.806], [0.929, 6.549, 15.247], [8.279, 7.251, 13.66], [1.694, 5.774, 12.207], [6.083, 4.153, 13.059], [4.803, 6.745, 18.23], [1.883, 0.859, 14.95], [3.606, 2.172, 11.401], [7.266, 10.358, 14.342], [7.452, 7.706, 19.369], [1.235, 9.15, 14.472], [6.853, 5.513, 14.66], [6.406, 2.424, 19.205], [4.768, 4.216, 18.832], [7.356, 3.087, 16.732], [0.113, 2.337, 14.463], [7.684, 9.638, 16.205], [10.045, 10.568, 13.304], [9.66, 6.002, 11.747], [3.233, 5.374, 20.129]]}, "notes_on_the_results": {"known_limit": "Where our DFT code holds a lanthanide's 4f shell in the core, it uses pslibrary's PAW files with an added f projector. That projector was set by agreement with VASP, so a repeat in VASP isn't wholly independent. "}, "run_times": ["melt and quench of 2 cells with the learned potential PET-MAD, 64 runs (165 atoms): 2,134 to 5,197 s each on 4 vCPUs (AMD EPYC, Intel Xeon).", "r²SCAN relaxation in our DFT code, 128 runs (165 atoms): 143 to 984 s each on 16 vCPUs (AMD EPYC, Intel Xeon).", "HSE06 single point in our DFT code, 4 runs (165 atoms): 661 to 1,002 s each on 16 vCPUs (AMD EPYC, Intel Xeon)."]}